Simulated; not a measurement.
{"formula": "Ta5Mn", "space_group": "C2/m", "property": "plasma frequency and Fermi velocity", "method": {"name": "r²SCAN", "program": "The DFT code and BoltzTraP2 26.3.1", "known_error": "In our tests on 28 metals, its plasma frequencies missed the measured ones by 13% in the median and were mostly too high, most of all in the magnets Fe and FeSn, at 1.7 and 2.6 times the measured."}, "notes": ["BoltzTraP2 interpolated the bands from 1513 irreducible k-points. The sums over the Fermi surface are at 300 K, without spin–orbit coupling. The plasma frequency is Drude's, unscreened. All electrons are taken to have one mean free path λ, which isn't calculated. Correlations that make electrons heavier are left out."], "caution": "The crystal's structure or ground state is in some doubt; see the notes after the results.", "structure": {"cell": {"a": 10.3, "b": 3.18, "c": 6.495, "beta": 108.78}, "sites": [["Ta", "2a", 0, 0, 0], ["Ta", "4i", 0.3382, 0, 0.1818], ["Ta", "4i", 0.3434, 0, 0.6588], ["Mn", "2c", 0, 0, 0.5]], "relaxed_in": "r²SCAN", "starting_structure": "a calculated one from the Alexandria database"}, "values": {"plasma_frequency_eV": 5.81, "rms_fermi_velocity_1e5_m_per_s": 4.86, "resistivity_times_mean_free_path_1e-16_ohm_m2": 7.55, "lowest_plasma_frequency_eV": 4.36, "highest_plasma_frequency_eV": 6.63, "resistivity_times_mean_free_path_along_best_axis_1e-16_ohm_m2": 5.72, "resistivity_times_mean_free_path_along_worst_axis_1e-16_ohm_m2": 13.6}, "ground_state": {"method": "r²SCAN", "program": "dft", "energy_above_hull_meV_per_atom": 69, "magnetic_order": "none"}, "notes_on_the_results": {"notes": ["The plasma frequency is 6.63 eV along b, 6.19 at 4° from c and 4.36 at 4° from the normal to the bc plane, with a root mean square of 5.81. On their own k-mesh, these sums have 0.92 states per eV and atom at the Fermi level.", "The resistivity times λ is 5.72 × 10⁻¹⁶ Ω m² along b, 6.71 at 3° from c and 13.6 at 3° from the normal to the bc plane, with a harmonic mean of 7.55.", "The remaining notes are on the crystal's structure and ground state.", "Another structure of this formula, one from Alexandria in space group P4/mmm, lies 16 meV per atom below the crystal."]}, "run_times": {"this_property": ["r²SCAN single point with band energies, 5 runs (6 atoms, 480 k-points): from 10 s (bands at 221 k-points) to 14 s (bands at 320 k-points) on 16 vCPUs, summing to 58 s.", "BoltzTraP2, band interpolation and Boltzmann transport, 3 runs (6 atoms, 7 bands): from 11 s (221 irreducible k-points) to 13 s (1,513 irreducible k-points) on 4 vCPUs (AMD EPYC), summing to 35 s.", "Together these used 18 vCPU-minutes."]}}